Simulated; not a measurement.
{"property": "XPS core-level shifts at a defect", "host": "diamond", "formula": "C", "space_group": "Fd-3m", "defect": "Ge on a site of C next to a vacancy of C", "symbol": "Ge_C–v_C(-2)", "charge": -2, "series": ["Core-level shifts of Ge in diamond", "Core-level shifts of the host's atoms around a guest on a site of C next to a vacancy of C in diamond"], "method": "Every value is calculated by DFT, and not measured, in the plane-wave PAW program VASP 6.6.1. The cell has 216 sites, on a lattice from r²SCAN in our DFT code, with one mean-value k-point, a cutoff of 410 eV, a finer grid for the density than usual and the PAW files C and Ge_d_GW. The start is the lowest state of this charge in an earlier search of many sites, shapes and spins, in r²SCAN and HSE06. Its relaxation is in the meta-GGA r²SCAN, as a closed shell. That state's bonds, charges and core levels are used to choose at most three atoms, within 5.5 Å of the defect. On that structure, r²SCAN, the screened hybrid HSE06 and the GGA PBEsol give each one's binding energy as the difference of two total energies (ΔSCF), without and with a whole core hole. Its electron leaves the cell, the valence electrons relax, and the atoms and the other core electrons are held. The hole has no spin, and there is no spin–orbit coupling. Such an energy holds a constant of the PAW file, so only its shift is given, from a reference in the same supercell. Our own code aligns each cell with the perfect one by its far atoms' core levels, and takes out the potential of a charged defect's images, as Kumagai and Oba's point charges (Phys. Rev. B 89, 195205) in the crystal's calculated static permittivity. The warm-ups start from neutral atoms' density, which in a charged cell draws a harmless warning from VASP's mixer (BRMIX).", "definitions": "A positive shift is to a higher binding energy. It's that between two peaks of one sample, with one Fermi level, in the limit of few defects. A defect that moves the Fermi level also moves all the peaks together, which isn't counted. A charged defect's own potential is counted, with no screening by free carriers or by a nearby defect of the other sign. The initial-state part is from the Kohn–Sham core level in the ground state, and the screening part is the rest, which is negative where the electrons screen the hole better than at the reference. The final state is the one that an SCF with a closed shell reached, and there are no satellites, widths or intensities. Few atoms lie beside a dilute defect, so a shift doesn't show that its peak could be seen. A small v is a vacancy.", "lab_check": "This method missed its lab check, whose mark was a mean miss of 25%. On 36 shifts of a host's atom with one or two known bonds changed, r²SCAN's mean miss was 0.63 eV, or 56% of the measured shifts' mean size (59% in HSE06 and 52% in PBEsol). Of the 34 that were measured at 0.3 eV or more, it gave 33 the right sign and 1 almost no shift, but it gave the smaller shift of Si–H in silicon the wrong sign. All are lines of O, C, Si, Ge or As, so no metal's line was checked, and none was measured at a lone defect in a bulk crystal. They are of the same bond at a surface, at an interface or in a film, where its strain, screening and charge differ. Our shift was too large in 13 of the 14 where our defect was charged (mostly O–H), and too small in 15 of the 22 where it was neutral. On 6 shifts between two forms of a guest, mostly in heavily doped or implanted samples, r²SCAN's mean miss was 2.55 eV (89%), with every sign right. Most of that miss is from two shifts in SiO₂ between forms of opposite charge, which it made about 2.5 times too large.", "known_error": "In our tests in r²SCAN, a cell about twice as large moved 35 shifts at 16 charged defects by a mean 0.02 eV (1.5% of their mean size) and at most 0.08, and 12 shifts at 6 neutral ones by a mean 0.04 eV (6%) and at most 0.15, at a deep defect in silicon. A cutoff of 600 eV with harder PAW files for the light elements moved 20 shifts by a mean 0.01 eV (0.7%). Like atoms' core levels in the perfect cells differ by up to 0.04 eV, and mostly by under 0.01, so a shift of under 0.1 eV means little. Searching 61 defects again, with three times the random moves, found a lower state at 7 of their 183 stable charges (4%).", "notes": ["With one k-point, atoms that should be alike beside a deep defect in silicon can differ in their places and shifts, and the most shifted of them is the one given. This host has shown the same error."], "lines": [{"line": "Ge 2p", "atom": "Ge1", "which": "the defect's own Ge", "neighbours_in_r²SCAN": "6 C at 2.00 Å", "against": "the line of Ge_C(0) in the same crystal", "shift_eV": {"r²SCAN": -2.62, "HSE06": -2.59, "PBEsol": -2.65}, "agreement_between_methods": "The three methods agree on the sign. They span 0.06 eV, or 2% of their mean size.", "parts_in_r²SCAN_eV": {"initial_state": -2.79, "screening": 0.17}, "alignment_and_images_included_in_r²SCAN_eV": -1.33, "reference_sites_in_r²SCAN": [{"neighbours": "4 C at 1.77 Å"}]}, {"line": "C 1s", "atom": "C5", "which": "the C whose bonds the defect changes most, or one of several such, which is on or near a site of its own, 2.0 Å from the nearest part of the defect", "neighbours_in_r²SCAN": "3 C at 1.51 to 1.53 Å and 1 Ge at 2.00 Å", "against": "the line of C in the perfect crystal", "shift_eV": {"r²SCAN": -3.57, "HSE06": -3.65, "PBEsol": -3.5}, "agreement_between_methods": "The three methods agree on the sign. They span 0.15 eV, or 4% of their mean size.", "parts_in_r²SCAN_eV": {"initial_state": -3.39, "screening": -0.18}, "alignment_and_images_included_in_r²SCAN_eV": -1.24, "reference_sites_in_r²SCAN": [{"neighbours": "4 C at 1.54 Å"}]}], "structure_in_r²SCAN": {"shape": "One Ge lies about midway between a 4-fold site of C and a 4-fold site of C, both empty, with 6 C at 2.00 Å.", "largest_force_eV_per_Å": 0.02, "nearest_and_most_shifted_atoms": {"columns": "atom, x, y and z (Å from the defect's middle), and initial-state shift (eV; C 1s and Ge 2p) from its own site in the perfect crystal, or for one of the defect's own atoms from its reference", "rows": ["Ge1 0.000 0.000 0.000 -2.79", "C2 -0.570 -1.358 -1.358 -3.39", "C3 1.358 0.571 -1.358 -3.39", "C4 1.358 -1.358 0.571 -3.39", "C5 0.570 1.359 1.359 -3.39", "C6 -1.359 1.359 -0.570 -3.39", "C7 -1.359 -0.570 1.359 -3.39", "C8 2.257 1.383 -0.459 -1.75", "C9 2.257 -0.459 1.383 -1.75", "C10 -1.383 -0.459 -2.256 -1.74", "C11 0.459 1.383 -2.257 -1.74", "C12 -1.383 -2.256 -0.459 -1.74", "C13 0.459 -2.257 1.383 -1.74", "C14 1.382 2.257 0.460 -1.74", "C15 1.382 0.460 2.257 -1.74", "C16 -0.460 2.257 -1.382 -1.75", "C17 -2.257 -1.382 0.460 -1.75", "C18 -2.257 0.460 -1.382 -1.75"]}, "references": {"Ge_C(0)": "One Ge lies on a 4-fold site of C, with 4 C at 1.77 Å."}, "primitive_cell_Å": ["0.0000 1.7799 -1.7799", "-1.7799 -1.7799 0.0000", "0.0000 1.7799 1.7799"], "supercell_matrix": [[-3, 0, 3], [-3, 0, -3], [-3, -6, -3]], "nearest_image_Å": 10.7}, "run_times": ["r²SCAN relaxation in VASP, with core levels and a triplet's single point, 2 runs (215 to 216 atoms): 249 to 306 s each on 16 vCPUs (AMD EPYC).", "r²SCAN relaxation of the perfect cell in VASP, with core levels (216 atoms): 132 s on 16 vCPUs (AMD EPYC).", "r²SCAN single point in VASP, and its Bader charges in critic2 (216 atoms): 308 s on 16 vCPUs (AMD EPYC).", "r²SCAN single points without a core hole and with each, in VASP, from a semilocal warm-up, 3 runs (215 to 216 atoms): 161 to 310 s each on 16 vCPUs (AMD EPYC).", "HSE06 single point without a core hole, in VASP, from a semilocal warm-up, 3 runs (215 to 216 atoms): 287 to 361 s each on 16 vCPUs (AMD EPYC, Intel Xeon).", "HSE06 single point with a core hole, in VASP, from a semilocal warm-up, 4 runs (215 to 216 atoms): 346 to 755 s each on 16 vCPUs (AMD EPYC, Intel Xeon).", "PBEsol single points without a core hole and with each, in VASP, from a semilocal warm-up, 3 runs (215 to 216 atoms): 110 to 229 s each on 16 vCPUs (AMD EPYC, Intel Xeon).", "PBEsol single point without a core hole, in VASP, from a semilocal warm-up (216 atoms): 38 s on 16 vCPUs (Intel Xeon)."]}